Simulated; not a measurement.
{"formula": "Pt4Cd3Al", "space_group": "P4/mmm", "property": "relaxed structure and formation energy", "method": {"name": "r²SCAN", "program": "our DFT code", "known_error": "On alloys and other crystals with few anions or none in our tests, it missed measured formation enthalpies by 0.05 eV per atom and volumes by 1.5% on average. Its competing phases and elements may have used any of our builds. Put on one zero, their energies agreed within 0.13 meV per atom in nine of ten, but about one magnetic run in fifty ended in another state."}, "notes": ["A learned potential took the relaxation's first steps, and DFT finished it. No distortion of lower symmetry was looked for, except any that an order of spins or orbitals brings, so the crystal may be unstable against one.", "The values with spin–orbit coupling rest on a further run, with no atom moved. All the others leave it out. In our tests on six compounds, our DFT code and VASP differed by 0.01 eV per atom on average in the coupling's effect on the formation energy.", "The hull is built from a list of measured and predicted phases of these elements, in the same method. Most of those were relaxed by a learned potential and then loosely by DFT, which in a few left the potential's cell as it was.", "In our tests the cohesive energies of 22 transition metals missed by 0.4 eV per atom on average, and a compound carries its elements' errors in proportion.", "The states at the Fermi level are averaged over about 0.1 eV.", "A label such as Pt1 counts that element's sites, in the structure's order.", "The formation energy is relative to fcc Pt, hcp Cd and fcc Al.", "Our list of phases has no other structure of this formula, so none was compared."], "structure": {"cell": {"a": 2.938, "c": 15.133}, "sites": [["Pt", "2g", 0, 0, 0.1295], ["Pt", "2g", 0, 0, 0.3969], ["Cd", "1c", 0.5, 0.5, 0], ["Cd", "2h", 0.5, 0.5, 0.2581], ["Al", "1d", 0.5, 0.5, 0.5]], "relaxed_in": "r²SCAN", "before_relaxation": {"source": "a calculated one from the Alexandria database", "space_group": "P4/mmm", "cell": {"a": 2.97, "c": 15.249}, "sites": [["Pt", "2g", 0, 0, 0.1297], ["Pt", "2g", 0, 0, 0.3981], ["Cd", "1c", 0.5, 0.5, 0], ["Cd", "2h", 0.5, 0.5, 0.2588], ["Al", "1d", 0.5, 0.5, 0.5]]}}, "values": {"formation_energy_eV_per_atom": -0.606, "energy_above_hull_meV_per_atom": 0, "cohesive_energy_eV_per_atom": 4.3, "band_gap_eV": 0.0, "states_at_fermi_level_per_eV_per_atom": 0.26, "unenhanced_sommerfeld_coefficient_mJ_per_K2_per_mol_of_atoms": 0.62, "density_g_per_cm3": 14.55, "volume_Å3_per_atom": 16.33, "magnetic_order": "none", "formation_energy_with_spin_orbit_eV_per_atom": -0.569, "band_gap_with_spin_orbit_eV": 0.0, "states_at_fermi_level_with_spin_orbit_per_eV_per_atom": 0.27, "dimensions_of_bonding": 3, "is_polar": false, "nearest_neighbours_Å": {"Pt–Al": 2.6, "Pt–Cd": 2.85}, "neighbours": {"Pt1": "8 Cd (4 at 2.85 and 4 at 2.86 Å) and 4 Pt at 2.94 Å [cuboctahedron]", "Pt2": "4 Al at 2.60 Å, 4 Pt at 2.94 Å and 4 Cd at 2.95 Å", "Cd1": "8 Pt at 2.86 Å and 4 Cd at 2.94 Å [cuboctahedron]", "Cd2": "8 Pt (4 at 2.85 and 4 at 2.95 Å) and 4 Cd at 2.94 Å [cuboctahedron]", "Al": "8 Pt at 2.60 Å and 4 Al at 2.94 Å [distorted cuboctahedron]"}, "shortest_distances_of_other_pairs_Å": {"Cd–Al": 3.66}, "lowest_mixture_of_other_formulas": [{"formula": "PtCd", "space_group": "P4/mmm", "share_of_atoms": 0.5, "formation_energy_eV_per_atom": -0.403, "structure_is_from": "the Materials Project"}, {"formula": "Pt2CdAl", "space_group": "P4/mmm", "share_of_atoms": 0.5, "formation_energy_eV_per_atom": -0.807, "structure_is_from": "Alexandria"}], "energy_above_that_mixture_meV_per_atom": -1}, "notes_on_the_results": {"notes": ["The relaxed crystal is itself among the listed phases, one from Alexandria.", "No lower state came from starting with parallel spins."]}, "run_times": {"relaxation_and_ground_state": ["The learned potential PET-MAD, first guess at the structure, which DFT may not use (8 atoms): 11 s on 4 vCPUs (Intel Xeon).", "Our DFT code, r²SCAN single point, 5 runs (8 atoms): from 4 s (288 k-points, light settings) to 27 s (288 k-points, spin-polarised, light settings) on 4 vCPUs, summing to 58 s.", "Our DFT code, r²SCAN relaxation (8 atoms, 324 k-points, 4 steps): 25 s on 4 vCPUs (Intel Xeon).", "Our DFT code, r²SCAN relaxation (8 atoms, 676 k-points, 5 steps): 12 s on 16 vCPUs (Intel Xeon).", "Our DFT code, r²SCAN single point with band energies (8 atoms, 507 k-points, bands at 169 k-points): 14 s on 16 vCPUs (Intel Xeon).", "Our DFT code, r²SCAN single point with density of states (8 atoms, 162 k-points, 1,296-point k-mesh for the density of states): 8 s on 4 vCPUs (AMD EPYC).", "Our DFT code, r²SCAN+SOC single point with density of states (8 atoms, 162 k-points, 1,296-point k-mesh for the density of states): 30 s on 16 vCPUs (Intel Xeon).", "Together these used 22 vCPU-minutes."]}}